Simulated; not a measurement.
{"formula": "Nb2O2(Se2O5)(SeO3)2", "space_group": "Pc", "property": "point defect", "of": {"defect": "interstitial Nb"}, "method": {"name": "HSE06 supercell at one k-point, with the atoms held where r²SCAN left them after a search in PBEsol, and corrected for its size", "program": "VASP 6.6.1, with our DFT code for the band gap and the permittivities, and pydefect 0.10.1 for the correction"}, "notes": ["Charges from +5 to +1 were calculated, in a supercell of 76 atoms whose images lie 10.1 Å apart. There, at one mean-value k-point, away from Γ, VASP relaxed 14 defect structures with PBEsol, and then, with r²SCAN, the best at each charge that the defect held. A relaxation stops, often at its first step in the second functional, once it is predicted to gain under 4 meV more in the first or 8 meV in the second, and that gain is counted. One that runs out of steps may have up to 50 meV left. The size correction (after Kumagai and Oba) uses a static permittivity of 12.0 to 19.3 by axis.", "VASP then ran HSE06 on five of the defect's structures and on the perfect cell, with the atoms held. Those are the states that were stable in r²SCAN or might become so, with any other spin that lay lowest in PBEsol but that neither of the two could hold, and the hybrid hasn't tested any other charge. The valence-band top is the perfect cell's highest level, moved by r²SCAN's step from its k-point to the true top, and the gap of 3.7 eV is HSE06's by our DFT code.", "Only its likeliest places were calculated, so a lower one may have been missed. Only the nearest neighbours are listed, so longer bonds may be left out.", "In such a compound of Nb, HSE06's gap may be too wide as well as too narrow, and the levels' depths err with it.", "The remaining notes are on the crystal's structure and ground state.", "The gap in r²SCAN is typically 20 to 30% too narrow, by our tests."], "caution": "Some of these results are doubtful; see the notes after them.", "structure": {"cell": {"a": 11.461, "b": 6.724, "c": 7.59, "beta": 108.95}, "sites": [["Nb", "2a", 0, 0.0043, 0], ["Nb", "2a", 0.3496, 0.4932, 0.8893], ["Se", "2a", 0.0126, 0.4442, 0.7393], ["Se", "2a", 0.336, 0.0567, 0.1524], ["Se", "2a", 0.6613, 0.4824, 0.4333], ["Se", "2a", 0.6739, 0.0709, 0.7794], ["O", "2a", 0.0034, 0.0781, 0.2282], ["O", "2a", 0.011, 0.2871, 0.5592], ["O", "2a", 0.168, 0.4784, 0.8323], ["O", "2a", 0.1828, 0.0144, 0.0538], ["O", "2a", 0.3327, 0.2156, 0.3279], ["O", "2a", 0.3552, 0.4212, 0.6647], ["O", "2a", 0.3595, 0.2133, 0.9899], ["O", "2a", 0.5305, 0.4727, 0.5034], ["O", "2a", 0.5879, 0.0995, 0.3288], ["O", "2a", 0.6775, 0.246, 0.964], ["O", "2a", 0.7669, 0.4157, 0.626], ["O", "2a", 0.8205, 0.0212, 0.3891], ["O", "2a", 0.9921, 0.287, 0.9028]], "relaxed_in": "r²SCAN", "starting_structure": "a calculated one from the Materials Project"}, "values": {"host_band_gap_eV": 3.71, "stable_charges": null, "transition_levels": [{"charges": "+5/+1", "above_valence_band_eV": 2.3, "below_conduction_band_eV": 1.41}, {"charges": "+1/0", "above_valence_band_eV": null, "below_conduction_band_eV": null}]}, "ground_state": {"method": "r²SCAN", "program": "our DFT code", "energy_above_hull_meV_per_atom": 0, "magnetic_order": "none"}, "notes_on_the_results": {"notes": ["The study in r²SCAN has these doubts. No charge more negative than +1 was calculated. The defect may rearrange again to take more carriers, so which of those are stable isn't known. The hybrid ran only on its structures, so a level beside a charge of 0 isn't settled here either.", "As the Fermi level rises through the gap, the defect's charge seems to go from +5 to +1, then 0. (+5/+1) lies 2.30 eV above the valence-band top and 1.41 eV below the conduction-band bottom. It takes more than one electron at once (negative U), and there the charge +4 lies 0.29 eV higher, +3 lies 1.10 eV higher and +2 lies 0.36 eV higher. (+1/0) isn't settled: at a charge of 0, its electron might trap itself in so polar a crystal, and no distortion that would trap it was calculated. It isn't known whether the defect can turn negative.", "Counting from the valence-band top, the study from r²SCAN's energies, in the same gap, has (+5/+1) at 2.20 eV; (+1/0) not settled. Not all of that study's levels are settled.", "At a charge of +1, it has 3 O at 1.76 to 2.06 Å, and one Se atom has moved 1.9 Å away from it. At a charge of +5, it has 5 O at 1.89 to 2.18 Å, and 3 Se atoms have moved 0.7 to 0.8 Å away from it.", "At a charge of +2, HSE06 leaves a force of 1.0 eV/Å, net of any in the perfect cell, on an atom of a localised state that misses being stable by 0.36 eV, so that state might gain up to some tenths of an eV by relaxing.", "Where Nb has a partly filled d or f shell, its levels are less sure, since its structures and spins come from semilocal functionals, and a hybrid too can misplace such a shell. At a charge of +5 the correction for the cell's size is 2.2 eV. It takes the charge as a point, and hasn't been tested here at so high a charge, so what rests on that state is less sure than usual."], "on_the_method": {"known_error": "This sort of defect wasn't checked systematically, but donors' levels deeper than 0.1 eV were 0.3 eV from measured ones on average, and anion vacancies' 0.5 eV."}}, "run_times": {"this_property": ["Our DFT code, r²SCAN single point (38 atoms, 18 k-points): 18 s on 4 vCPUs (AMD EPYC).", "Our DFT code, HSE06 single point with band energies (38 atoms, 18 k-points, bands at 1 k-point): 8.9 min on 16 vCPUs (Intel Xeon).", "Our DFT code, r²SCAN single point with band energies (38 atoms, 36 k-points, bands at 4 k-points): 10 s on 16 vCPUs (AMD EPYC).", "Our DFT code, r²SCAN DFPT Γ-point phonons, permittivity and Born charges with their ground state (38 atoms, 24 k-points, further k-points of its own for the field's response): 11 s on one H100 GPU.", "pydefect, finite-size charge corrections, 25 runs: 2 to 4 s each on 4 vCPUs, summing to 58 s.", "Its runs, timed or not, include those on the perfect crystal, and the semilocal search for the defect's structures."]}}